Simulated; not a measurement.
{"material": "amorphous SiO₂/largely crystalline HfO₂ with an oxide layer of 50% Dy and 50% Gd, at 3.6×10¹⁴ cations/cm²", "family": "thinner and thicker dipole layers between amorphous silica and largely crystalline hafnia", "design": {"dopant": "Dy", "codopant": "Gd", "share": 50, "cations": 4}, "added_cations_1e14_per_cm2": {"Dy": 1.81, "Gd": 1.81}, "method": "Learned potentials made this structure. NEP89 quenched the two films, and PET-MAD relaxed them, and then, with every mass set to 25 u, melted the middle of the stack at 5000 K, held it at 3200 K for 4.5 ps, cooled it to 1400 K in 9 ps and then to 100 K, and relaxed it. r²SCAN in VASP at 420 eV (PAW, Γ point, dipole correction) then relaxed it for up to 12 steps, towards 0.12 eV/Å. Atoms tagged 0 stayed where the potentials put them, and those tagged 2 moved as one body. A threshold shift is the vacuum step of a blank, which is the same stack with a layer of HfO₂, less this stack's. The learned potential is poor for open 4f shells, so it melted Y in place of Dy, and only the DFT relaxation tells the two apart. There Dy is trivalent, with its 4f electrons held in the core, so their levels are left out of the gap. The learned potential is poor for open 4f shells, so it melted Y in place of Gd, and only the DFT relaxation tells the two apart. There Gd is trivalent, with its 4f electrons held in the core, so their levels are left out of the gap. Our DFT code has no PAW file of Eu, Gd or Yb with 4f in the core, so VASP calculated these cells. The undoped ones are our DFT code's. The blank's layer has as many cations as this one. What HSE06 adds to the blank is taken from a blank with eight. No cell was tested for whether bonds still join the silica to the hafnia.", "check_against_measurements": "At this dose the method failed its check. With La, Al and Y, mean shifts from the blank were 0.165 V off, where predicting no shift gives 0.166, though the three came out in the measured order. From the stack with no layer, which wasn't the check's zero, they were 0.05 V off. The measured values were interpolated or scaled from other doses, and the other elements and quantities are unchecked at this one. Measured with Dy alone, in other stacks: about −0.25 V from a 1 nm cap, of which an unknown share reached the interface (Van Elshocht et al., Journal of Vacuum Science and Technology B 27, 209, 2009). Measured with Gd alone, in other stacks: about −0.35 V from a cap of unknown dose, though +0.11 V without the gate's silicon overlayer (Caraveo-Frescas et al., Applied Physics Letters, 2012).", "limits": "There is no silicon channel, gate metal or fixed charge, and the layer was put at the interface by hand. The potentials have no explicit long-range electrostatics. PET-MAD's energies favour large dipoles more than r²SCAN's do, so it probably exaggerates differences between layers. The slab's free faces can set its gap. The melt's height is fixed by an assumed volume for each oxide, which the added thickness mostly repeats.", "note": "This is one small glass. Its step scatters from glass to glass by 0.6 to 1.2 V, depending on the layer, so only the mean of many is a prediction. A state's shares are of its weight inside VASP's PAW spheres, and another division would give other shares.", "caution": "Some of these results are doubtful; see the notes after them.", "zero_of_the_shifts": "The blank only adds HfO₂ to HfO₂, which should shift nothing, yet its vacuum step lies 0.21 ± 0.05 V from that of the stack with no layer, for an unknown cause. So the zero of these shifts is unsure by about that much, and those from the blank were mostly more negative than the measured ones.", "threshold_shift_of_all_cells_V": {"mean": -0.305, "standard_error": 0.072, "cells": 127, "mean_from_the_stack_with_no_layer": -0.09}, "r2SCAN": {"vacuum_step_hafnia_less_silica_eV": -1.216, "slab_gap_eV": 4.573, "highest_filled_state_shares": {"Si": 0.0, "O": 0.94, "Hf": 0.05, "Gd": 0.0, "Dy": 0.0}, "lowest_empty_state_shares": {"Si": 0.0, "O": 0.16, "Hf": 0.84, "Gd": 0.0, "Dy": 0.0}, "threshold_shift_V": -1.0, "largest_force_left_eV_per_angstrom": 0.217, "dopants": {"Dy": {"effective_coordination_number": 5.75, "oxygen_bond_angstrom": 2.277, "share_of_its_oxygens_on_Si": 0.58, "share_of_its_oxygens_on_Hf": 0.58}, "Gd": {"effective_coordination_number": 4.6, "oxygen_bond_angstrom": 2.293, "share_of_its_oxygens_on_Si": 0.6, "share_of_its_oxygens_on_Hf": 0.4}}, "Si_O_Si_bridges": 43, "oxygens_on_one_Si": 10, "O_O_bonds": 0}, "structure_from_the_learned_potentials": {"cell_angstrom": [10.5, 10.5, 28.0], "elements": "Si O Si Si Si O O Si O O Si O O O O O Si O Si O O O O Si O Si Si O O O O Si O O O Si Si Si O O O Si Si Si Si O Si O O O O O O Si O O Si O O O O O O O O O Si O O Si O O Hf Hf O O O O Hf O Hf O O O O O O O Hf O O O O Hf Hf O O O Hf Hf O O Hf Hf O O O Hf O O O O O O O Hf Hf O Hf O O O O O O O O Hf O Hf O Hf Hf O O Hf O Hf O Hf O Hf Hf O O O O Gd Dy O Gd O O Dy", "tags": "0001010000011000011101010110001101000011101101101010110000110100111010112122212111221112112122221221222122112211222122111122111212112112212211111111111111", "positions_angstrom": [[4.517, 4.554, 6.264], [3.075, 4.313, 6.958], [4.161, 9.939, 6.282], [6.878, 6.84, 13.657], [8.043, 7.101, 6.347], [4.189, 0.572, 10.331], [4.951, 3.144, 5.608], [3.866, 0.668, 8.762], [1.1, 3.578, 8.624], [8.564, 9.489, 8.713], [5.426, 1.963, 6.625], [8.598, 0.956, 10.742], [1.484, 3.335, 12.901], [9.339, 2.092, 8.353], [1.422, 2.11, 6.517], [8.844, 5.83, 5.75], [1.598, 0.598, 7.098], [6.095, 8.271, 14.104], [4.534, 0.769, 11.871], [7.718, 9.068, 11.098], [9.036, 8.365, 6.409], [3.744, 6.412, 11.631], [6.899, 2.22, 7.19], [6.221, 3.112, 12.559], [2.257, 0.732, 8.576], [5.238, 5.786, 11.285], [8.79, 9.882, 10.254], [7.51, 6.721, 7.845], [4.508, 1.939, 7.979], [8.569, 0.456, 6.456], [1.75, 8.281, 12.037], [0.676, 9.543, 11.909], [5.689, 4.797, 7.371], [1.76, 5.98, 13.43], [2.621, 10.382, 6.062], [6.006, 6.187, 8.143], [9.541, 4.578, 6.466], [8.461, 1.982, 6.971], [6.345, 6.584, 12.156], [5.622, 5.984, 9.721], [10.353, 9.43, 10.53], [9.264, 9.726, 7.246], [1.714, 4.436, 14.133], [2.7, 7.107, 12.672], [1.624, 3.633, 7.071], [3.475, 1.693, 12.723], [1.797, 1.722, 12.907], [5.227, 0.574, 5.81], [5.284, 4.227, 11.797], [0.638, 4.596, 6.207], [3.047, 3.981, 14.964], [5.017, 7.252, 7.423], [1.394, 0.538, 11.866], [4.61, 8.994, 14.049], [9.304, 4.631, 8.1], [4.519, 5.859, 5.273], [5.155, 7.275, 5.796], [0.322, 10.137, 7.29], [6.612, 5.625, 14.604], [4.696, 9.862, 12.659], [6.736, 7.377, 5.412], [10.126, 9.496, 13.137], [4.384, 8.617, 5.375], [4.37, 9.854, 7.921], [8.407, 7.364, 13.732], [9.827, 3.296, 10.588], [8.976, 2.305, 11.605], [8.979, 3.137, 5.949], [3.521, 7.822, 13.887], [10.008, 3.449, 8.985], [5.909, 1.576, 12.048], [7.728, 3.293, 12.023], [3.738, 2.977, 21.206], [1.592, 6.274, 18.571], [8.982, 1.566, 20.721], [3.741, 1.605, 22.681], [1.991, 4.095, 20.904], [3.93, 0.339, 18.916], [0.24, 2.98, 21.202], [5.972, 3.04, 14.178], [5.516, 1.642, 18.582], [2.587, 2.174, 16.908], [5.487, 1.566, 20.72], [3.736, 6.865, 22.652], [5.997, 10.468, 17.567], [0.159, 7.818, 19.114], [7.376, 2.283, 18.954], [1.994, 9.352, 20.892], [5.389, 6.59, 18.499], [5.174, 5.222, 16.848], [7.239, 4.425, 22.725], [1.712, 4.646, 17.334], [3.736, 4.423, 22.727], [0.242, 8.235, 21.173], [5.487, 5.573, 22.29], [8.987, 4.092, 20.91], [8.874, 10.003, 17.835], [3.745, 9.661, 22.711], [8.992, 0.31, 22.298], [0.394, 9.126, 17.583], [5.487, 4.093, 20.915], [0.241, 4.425, 22.719], [7.242, 8.232, 21.177], [3.577, 4.037, 17.351], [0.238, 6.865, 22.644], [5.484, 6.82, 20.698], [3.813, 2.867, 19.06], [8.601, 6.53, 18.637], [5.496, 9.35, 20.895], [1.991, 6.825, 20.694], [0.023, 9.215, 15.646], [1.309, 7.314, 16.901], [7.236, 1.607, 22.682], [0.243, 9.662, 22.711], [0.241, 1.606, 22.672], [9.235, 1.318, 18.637], [3.743, 8.232, 21.174], [7.236, 6.865, 22.653], [6.569, 4.159, 15.886], [3.85, 8.094, 18.976], [9.788, 1.92, 16.723], [0.433, 0.176, 18.969], [8.983, 6.821, 20.695], [7.246, 9.662, 22.716], [5.569, 7.96, 16.942], [3.569, 5.575, 18.729], [0.261, 2.732, 18.949], [1.99, 5.573, 22.283], [8.433, 4.31, 16.499], [7.236, 2.979, 21.208], [10.215, 5.32, 18.488], [7.392, 9.094, 16.845], [8.989, 5.573, 22.285], [8.755, 7.442, 16.786], [7.028, 5.42, 18.698], [5.494, 0.311, 22.299], [1.995, 1.568, 20.719], [10.335, 3.869, 17.009], [8.991, 9.35, 20.893], [1.994, 0.311, 22.297], [2.208, 9.998, 17.314], [2.126, 1.231, 18.605], [4.16, 9.396, 17.501], [7.197, 8.04, 19.006], [9.579, 1.772, 13.004], [5.255, 2.643, 16.759], [0.382, 4.644, 15.085], [7.902, 9.496, 13.119], [3.798, 1.801, 15.114], [1.654, 1.221, 14.432], [10.261, 7.163, 15.094], [4.322, 9.986, 15.292], [7.889, 10.166, 15.223], [9.998, 0.686, 14.889]]}, "structure_after_r2SCAN": {"cell_angstrom": [10.5, 10.5, 28.0], "elements": "Si O Si Si Si O O Si O O Si O O O O O Si O Si O O O O Si O Si Si O O O O Si O O O Si Si Si O O O Si Si Si Si O Si O O O O O O Si O O Si O O O O O O O O O Si O O Si O O Hf Hf O O O O Hf O Hf O O O O O O O Hf O O O O Hf Hf O O O Hf Hf O O Hf Hf O O O Hf O O O O O O O Hf Hf O Hf O O O O O O O O Hf O Hf O Hf Hf O O Hf O Hf O Hf O Hf Hf O O O O Gd Dy O Gd O O Dy", "tags": "0001010000011000011101010110001101000011101101101010110000110100111010112122212111221112112122221221222122112211222122111122111212112112212211111111111111", "positions_angstrom": [[4.517, 4.554, 6.264], [3.075, 4.313, 6.958], [4.161, 9.939, 6.282], [7.034, 7.137, 13.551], [8.043, 7.101, 6.347], [4.245, 0.65, 10.313], [4.951, 3.144, 5.608], [3.866, 0.668, 8.762], [1.1, 3.578, 8.624], [8.564, 9.489, 8.713], [5.426, 1.963, 6.625], [8.549, 0.953, 10.776], [1.572, 3.577, 12.802], [9.339, 2.092, 8.353], [1.422, 2.11, 6.517], [8.844, 5.83, 5.75], [1.598, 0.598, 7.098], [6.213, 8.532, 14.018], [4.613, 0.951, 11.827], [7.891, 9.027, 11.146], [9.036, 8.365, 6.409], [3.854, 6.654, 11.586], [6.899, 2.22, 7.19], [6.292, 3.31, 12.524], [2.257, 0.732, 8.576], [5.317, 5.964, 11.287], [8.856, 9.882, 10.237], [7.51, 6.721, 7.845], [4.508, 1.939, 7.979], [8.569, 0.456, 6.456], [1.9, 8.548, 11.978], [0.777, 9.765, 11.875], [5.689, 4.797, 7.371], [1.874, 6.236, 13.342], [2.621, 10.382, 6.062], [6.006, 6.187, 8.143], [9.541, 4.578, 6.466], [8.461, 1.982, 6.971], [6.447, 6.778, 12.09], [5.66, 6.03, 9.71], [10.462, 9.628, 10.484], [9.264, 9.726, 7.246], [1.856, 4.69, 14.03], [2.829, 7.363, 12.62], [1.624, 3.633, 7.071], [3.577, 1.918, 12.643], [1.921, 1.976, 12.852], [5.227, 0.574, 5.81], [5.319, 4.413, 11.821], [0.638, 4.596, 6.207], [3.226, 4.253, 14.796], [5.017, 7.252, 7.423], [1.419, 0.801, 11.843], [4.731, 9.224, 14.026], [9.304, 4.631, 8.1], [4.519, 5.859, 5.273], [5.155, 7.275, 5.796], [0.322, 10.137, 7.29], [6.818, 5.89, 14.495], [4.79, 10.066, 12.621], [6.736, 7.377, 5.412], [10.268, 9.65, 13.126], [4.384, 8.617, 5.375], [4.37, 9.854, 7.921], [8.53, 7.706, 13.643], [9.876, 3.275, 10.58], [8.935, 2.362, 11.565], [8.979, 3.137, 5.949], [3.625, 8.062, 13.862], [10.008, 3.449, 8.985], [5.991, 1.754, 12.017], [7.769, 3.458, 11.894], [4.002, 3.365, 21.096], [1.843, 6.638, 18.473], [9.245, 1.954, 20.61], [4.004, 1.992, 22.57], [2.255, 4.483, 20.793], [4.18, 0.725, 18.818], [0.503, 3.368, 21.091], [6.144, 3.245, 14.141], [5.764, 1.995, 18.486], [2.781, 2.555, 16.838], [5.75, 1.954, 20.61], [4.0, 7.252, 22.541], [6.236, 10.81, 17.493], [0.4, 8.173, 19.031], [7.622, 2.634, 18.851], [2.257, 9.739, 20.782], [5.626, 6.929, 18.422], [5.444, 5.538, 16.789], [7.502, 4.813, 22.614], [1.955, 5.029, 17.219], [3.999, 4.81, 22.616], [0.505, 8.622, 21.062], [5.75, 5.961, 22.18], [9.251, 4.48, 20.799], [9.141, 10.388, 17.724], [4.008, 10.048, 22.6], [9.255, 0.698, 22.188], [0.668, 9.485, 17.528], [5.75, 4.48, 20.804], [0.504, 4.813, 22.608], [7.505, 8.619, 21.066], [3.808, 4.4, 17.277], [0.501, 7.252, 22.534], [5.748, 7.208, 20.588], [4.066, 3.239, 18.964], [8.875, 6.903, 18.553], [5.76, 9.737, 20.785], [2.254, 7.212, 20.584], [0.326, 9.608, 15.602], [1.653, 7.735, 16.874], [7.5, 1.994, 22.571], [0.506, 10.05, 22.6], [0.504, 1.994, 22.561], [9.485, 1.677, 18.558], [4.006, 8.62, 21.063], [7.5, 7.253, 22.542], [6.786, 4.46, 15.797], [4.125, 8.457, 18.911], [10.011, 2.299, 16.668], [0.676, 0.551, 18.893], [9.246, 7.209, 20.584], [7.509, 10.049, 22.605], [5.801, 8.298, 16.887], [3.815, 5.94, 18.627], [0.508, 3.1, 18.865], [2.254, 5.961, 22.172], [8.626, 4.621, 16.437], [7.5, 3.366, 21.097], [10.463, 5.698, 18.373], [7.622, 9.402, 16.856], [9.252, 5.96, 22.174], [9.021, 7.812, 16.706], [7.288, 5.826, 18.661], [5.757, 0.698, 22.189], [2.258, 1.956, 20.608], [10.559, 4.242, 16.928], [9.255, 9.738, 20.782], [2.258, 0.698, 22.186], [2.462, 10.377, 17.28], [2.363, 1.596, 18.534], [4.398, 9.753, 17.446], [7.489, 8.438, 18.903], [9.393, 1.794, 13.007], [5.441, 2.975, 16.674], [0.554, 4.854, 15.0], [7.981, 10.025, 13.017], [3.944, 2.103, 15.08], [1.772, 1.525, 14.386], [10.404, 7.649, 14.861], [4.468, 10.255, 15.242], [8.098, 10.385, 15.191], [10.121, 0.994, 14.932]]}, "notes_on_the_results": {"known_limit": "Where our DFT code holds a lanthanide's 4f shell in the core, it uses pslibrary's PAW files with an added f projector. That projector was set by agreement with VASP, so a repeat in VASP isn't wholly independent. "}, "run_times": ["melt and quench of 2 cells with the learned potential PET-MAD, 64 runs (154 atoms): 1,922 to 4,210 s each on 4 vCPUs (AMD EPYC, Intel Xeon).", "r²SCAN relaxation in VASP, 128 runs (154 atoms): 624 to 10,352 s each on 16 vCPUs (AMD EPYC, Intel Xeon).", "HSE06 single point in VASP, 4 runs (154 atoms): 999 to 1,909 s each on 16 vCPUs (AMD EPYC, Intel Xeon)."]}